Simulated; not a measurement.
{"formula": "BaCdSbI", "space_group": "R-3m", "property": "orbital make-up of the electronic states", "method": {"name": "r²SCAN+rVV10, with Löwdin's projections of the states", "program": "our DFT code", "known_error": "In our tests on 61 crystals, our DFT code and VASP agreed within 0.05 eV on a centre and 1 point on a share nine times in ten, but another choice of orbitals often changes a share by 10 to 60% of itself, and typically moves a centre by 0.1 eV, or by 0.3 for an early metal's d and 0.7 for a metal's p."}, "notes": ["Our DFT code projects the states on free atoms' orbitals, made orthogonal by Löwdin's method, and our own script averages over energy, so counts and shares are approximate.", "A shell's centre is the mean energy of the middle 80% of its filled states, over all its element's atoms, and its marks are the means around their 10% and 90% points. Its count includes its share of the bonds, so a formally empty shell has one too.", "In our tests against measurement (in arXiv:1505.05245 and arXiv:2007.11150), r²SCAN put the d states of Zn and Cd 1.6 to 3.2 eV too high.", "Energies are from the valence-band top, and states are counted down to −17 eV. A shell may have gaps between its marks, so its centre is a mean and needn't be a level. Weight in a distant band can pull a mark far out, and the centre too.", "The shares of the highest filled and the lowest empty state are means over any states that are degenerate with them. Those within 0.3 eV can differ, since a flatter band nearby can outweigh that state.", "The empty d shell of Ba is projected on for the shares, and not for the counts.", "The d shell of Ba is wide enough to take in part of the neighbours' states, so its weight in the filled states can be too high.", "These states are calculated without spin–orbit coupling, which would split Ba 5p, I 5p and Sb 5p, and could mix or swap the make-up of the band edges.", "The remaining notes are on the crystal's structure and ground state.", "The ground state's two gaps alone don't show whether spin–orbit coupling has inverted the bands.", "With spin–orbit coupling a gap in r²SCAN+rVV10 is usually too narrow, unless the bands are inverted, so it needn't be nearer the real one than the gap without."], "caution": "Some of these results are doubtful; see the notes after them.", "structure": {"cell": {"a": 4.847, "c": 45.578}, "sites": [["Ba", "6c", 0, 0, 0.0883], ["Cd", "6c", 0, 0, 0.3099], ["Sb", "6c", 0, 0, 0.375], ["I", "6c", 0, 0, 0.2025]], "relaxed_in": "r²SCAN+rVV10", "starting_structure": "a calculated one from the Alexandria database"}, "values": {"filled_shells": {"Ba 5p": {"electrons_per_atom": 6.0, "centre_eV": -13.51, "lower_mark_eV": -13.8, "upper_mark_eV": -12.8}, "Cd 4d": {"electrons_per_atom": 10.0, "centre_eV": -8.66, "lower_mark_eV": -9.1, "upper_mark_eV": -8.2}, "Sb 5s": {"electrons_per_atom": 1.8, "centre_eV": -8.78, "lower_mark_eV": -9.7, "upper_mark_eV": -5.9}, "Sb 5p": {"electrons_per_atom": 4.7, "centre_eV": -1.76, "lower_mark_eV": -4.2, "upper_mark_eV": -0.5}, "I 5p": {"electrons_per_atom": 5.7, "centre_eV": -2.56, "lower_mark_eV": -3.2, "upper_mark_eV": -2.1}}, "shares_within_0.3_eV_of_the_valence_band_top_percent": {"Sb 5p": 78, "Ba 5d": 11, "I 5p": 4, "Cd 4d": 3, "the rest": 4}, "shares_within_0.3_eV_of_the_conduction_band_bottom_percent": {"Sb 5s": 12, "Sb 5p": 8, "Ba 5d": 5, "the rest": 74}, "shares_of_the_highest_filled_state_percent": {"Sb 5p": 80, "Ba 5d": 10, "I 5p": 5, "Cd 4d": 3, "the rest": 3}, "shares_of_the_lowest_empty_state_percent": {"Sb 5s": 14, "Ba 5d": 4, "the rest": 81}}, "ground_state": {"method": "r²SCAN+rVV10", "program": "our DFT code", "energy_above_hull_meV_per_atom": 51, "magnetic_order": "none"}, "notes_on_the_results": {"notes": ["The highest energy at which Ba 5p holds most of the states is −13.35 eV, and the next band begins 0.85 eV above that.", "The rest of the states lies in shells that aren't named, such as most elements' outer s, or in no orbital, as between the atoms. At the conduction-band bottom it is so large that the named shells are a poor description. Most metals' empty p shells aren't projected on, so their neighbours' counts and shares take in part of that weight.", "The remaining notes are on the crystal's structure and ground state.", "In r²SCAN+rVV10, a gap as narrow as this crystal's is often half the real one, or less."]}, "run_times": {"this_property": ["Our DFT code, r²SCAN+rVV10 single point with density of states, 2 runs (8 atoms, 7×7×7 k-mesh, 13×13×13 k-mesh for the density of states): 25 to 55 s each on 16 vCPUs.", "Of these, the runs added for the analysis of the shells (methods run: r²SCAN+rVV10) used 6.7 vCPU-minutes.", "Of these, the runs added for the analysis of the band edges (methods run: r²SCAN+rVV10) used 15 vCPU-minutes.", "A calculation may also rest on runs that weren't added for it."]}}